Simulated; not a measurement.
{"formula": "MgCN2", "space_group": "Pnma", "property": "spin–orbit splittings at the band edges", "method": {"name": "r²SCAN with spin–orbit coupling", "program": "dft", "known_error": "In our tests on 11 semiconductors with no atom heavier than tellurium, r²SCAN's split-off energies were typically 5% under the measured ones (in Carrier and Wei, arXiv:cond-mat/0403409), while its gaps are usually too narrow, and its spin splittings have had only one test against measurement (Sakano et al., arXiv:1205.3005)."}, "notes": ["The bands, and so the gap, were made self-consistent with spin–orbit coupling, with no atom moved.", "The crystal has an inversion, which with time reversal keeps every level twofold, so no band's spins are split.", "Coordinates of k are in the reciprocal axes of the conventional cell.", "The remaining notes are on the crystal's structure and ground state.", "The gap in r²SCAN is typically 20 to 30% too narrow, by our tests."], "values": {"r²SCAN_gap_without_the_coupling_eV": 4.91, "r²SCAN_gap_with_the_coupling_eV": 4.91, "valence_top_at": "near k = (0, 0, 0.33)", "conduction_bottom_at": "near k = (0, 0, 0.48)", "valence_spin_splitting_meV": 0, "valence_spin_splitting_coefficient_α_eV_Å": 0, "conduction_spin_splitting_meV": 0, "conduction_spin_splitting_coefficient_α_eV_Å": 0}, "structure": {"cell": {"a": 10.818, "b": 3.261, "c": 4.791}, "sites": [["Mg", "4c", 0.1282, 0.25, 0.0737], ["C", "4c", 0.3789, 0.25, 0.0761], ["N", "4c", 0.3166, 0.25, 0.8619], ["N", "4c", 0.4349, 0.25, 0.2973]], "relaxed_in": "r²SCAN", "starting_structure": "a guess, made by putting other elements into another crystal's structure, and relaxing or resizing it with learned potentials"}, "ground_state": {"method": "r²SCAN", "program": "dft", "energy_above_hull_meV_per_atom": 30, "magnetic_order": "none"}, "notes_on_the_results": {"notes": ["Without the coupling, neither edge is a threefold level that lies clear of the other bands, so no split-off energy is given.", "The remaining notes are on the crystal's structure and ground state.", "The crystal lies 30 meV per atom above another structure of this formula, one from the Materials Project in space group R-3m."]}, "run_times": {"this_property": ["r²SCAN+SOC single point with band energies (16 atoms, 64 k-points, with a search for the band edges over many further k-points): 12 s on 16 vCPUs (AMD EPYC)."]}}